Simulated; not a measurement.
{"formula": "Ru2GeSb", "space_group": "Pmc2_1", "property": "Mössbauer parameters", "of": {"nucleus": "99Ru"}, "method": {"name": "r²SCAN", "program": "dft", "known_error": "In our tests its isomer shifts missed 11 measured ones by 0.06 mm/s on average, of a range of 1.9."}, "notes": ["The parameters are for atoms at rest. Velocities are for the γ ray of 89.4 keV. The coupling is eQVzz, for the excited level's tabulated quadrupole moment Q of +231 mb (Stone, IAEA, INDC(NDS)-0833, 2021). A site's number counts its element's sites in the structure's order.", "The isomer shift is against Ru metal, from the density at the nucleus by a straight line that is fitted to the measured shifts of 11 sites. Four of those are complex ions, which we calculated in salts of our own choice. We haven't compared this nucleus's calculated couplings with measured ones.", "Spin–orbit coupling is left out, which can move the gradients at and beside Sb. In our tests it moved some heavy elements' by next to nothing, and Bi's in Bi₂Se₃ by over half."], "values": {"sites": {"Ru1": {"isomer_shift_mm_per_s": -0.67, "quadrupole_coupling_mm_per_s": 0.54, "Vzz_1e21_V_per_m2": 6.93, "asymmetry": 0.35, "Vzz_axis": "along a"}, "Ru2": {"isomer_shift_mm_per_s": -0.64, "quadrupole_coupling_mm_per_s": 0.62, "Vzz_1e21_V_per_m2": 7.98, "asymmetry": 0.26, "Vzz_axis": "along a"}}, "mean_isomer_shift_mm_per_s": -0.65}, "structure": {"cell": {"a": 3.206, "b": 6.796, "c": 6.095}, "sites": [["Ru", "2a", 0, 0.0682, 0], ["Ru", "2b", 0.5, 0.4664, 0.0139], ["Ge", "2a", 0, 0.324, 0.7252], ["Sb", "2b", 0.5, 0.1889, 0.3207]], "relaxed_in": "r²SCAN", "starting_structure": "a calculated one from the Open Quantum Materials Database"}, "ground_state": {"method": "r²SCAN", "program": "dft", "energy_above_hull_meV_per_atom": 86, "magnetic_order": "none"}, "notes_on_the_results": {"notes": ["By Löwdin's projections, Ru1's d orbitals hold 7.58 electrons, and dxy + dx²−y² − (dxz + dyz)/2 − dz² is +0.14, with z along the axis of Vzz; Ru2's d orbitals hold 7.52 electrons, and dxy + dx²−y² − (dxz + dyz)/2 − dz² is +0.13, with z along the axis of Vzz. These counts move charge from anions to cations, so they compare only between sites with like neighbours, and to about 0.03 electron. A positive imbalance makes Vzz more positive, but uneven p orbitals, which aren't counted, often outweigh it."]}, "run_times": {"this_property": ["r²SCAN single point with electric field gradients, 2 runs (8 atoms): 14 s (1,440 k-points) and 67 s (2,808 k-points) on 16 vCPUs.", "r²SCAN single point (8 atoms, 660 k-points): 59 s on 4 vCPUs (Intel Xeon).", "Together these used 26 vCPU-minutes."]}}